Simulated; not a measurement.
{"formula": "Ba5Mo2O10", "space_group": "Cc", "property": "vacancy", "of": {"defect": "Mo vacancy", "charge": 0}, "method": {"name": "r²SCAN+U (U = 2.7 eV on Mo) supercell, relaxed in a fixed cell", "program": "dft", "known_error": ""}, "notes": ["Only the neutral defect was calculated, though in a crystal with a gap a charged one may cost less.", "An element's sites are numbered in the order in which the structure lists them.", "The remaining notes are on the crystal's structure and ground state.", "The gap in r²SCAN+U may be too narrow, but a U on Mo or W can also open a gap in a crystal that is really a metal.", "r²SCAN+U can choose the wrong magnetic order, or give one to a crystal that really has none.", "A U can give moments to a compound with one d electron that really has none, as it does the metal SrVO₃, and VO₂, whose ions really pair."], "caution": "Some of these results are doubtful; see the notes after them.", "values": {"formation_energy_with_its_atom_put_in_its_element_eV": null, "element_as": null, "change_of_net_moment_muB": null}, "structure": {"cell": {"a": 6.073, "b": 10.513, "c": 17.877, "beta": 90.46}, "sites": [["Ba", "4a", 0, 0, 0], ["Ba", "4a", 0.0042, -0.0027, 0.2283], ["Ba", "4a", 0.0137, 0.3365, 0.1156], ["Ba", "4a", 0.0079, 0.3164, 0.8825], ["Ba", "4a", 0.0249, 0.3458, 0.3451], ["Mo", "4a", 0.0117, 0.333, 0.5349], ["Mo", "4a", 0.4984, 0.1658, 0.1919], ["O", "4a", 0.2181, 0.4185, 0.6145], ["O", "4a", 0.2468, 0.2428, 0.4948], ["O", "4a", 0.234, 0.2732, 0.7454], ["O", "4a", 0.2493, 0.231, 0.2424], ["O", "4a", 0.2805, 0.098, 0.1085], ["O", "4a", 0.3033, 0.2594, 0.9726], ["O", "4a", 0.431, 0.4283, 0.364], ["O", "4a", 0.4908, 0.3153, 0.1175], ["O", "4a", 0.461, 0.0068, 0.2458], ["O", "4a", 0.4877, 0.0174, 0.9799]], "relaxed_in": "r²SCAN+U (U = 2.7 eV on Mo)", "starting_structure": "a guess, made by putting other elements into another crystal's structure, and relaxing or resizing it with learned potentials"}, "ground_state": {"method": "r²SCAN+U", "program": "dft", "energy_above_hull_meV_per_atom": 30, "magnetic_order": "antiferromagnetic"}, "notes_on_the_results": {"notes": ["Those differ slightly, which adds to the error of any difference between the runs, and can by itself fail a check.", "Its energy isn't settled. Of the 95 atoms over 5.0 Å away, it moves 8 by more than the 0.5 Å that is allowed. The largest such move is O's 0.91 Å, so the supercell may be too small for it, or the crystal unstable. With the atom put back, the supercell doesn't return to the crystal's state, but stays 0.82 eV above it. In a supercell of 136 atoms that repeats every 12.1 Å, the calculation gave 4.23 eV for the vacancy on Mo2, against Mo's fitted energy. Relaxed again without the vacancy, the supercell stays 0.82 eV above the undistorted crystal, so the vacancy is set against the undistorted one, with only 0.05 eV taken off for that. The cell's net moment changed by 2.00 μB. A lone vacancy's energy in this crystal may be very different, so nothing here counts as a value. A learned potential (PET-OMat) gave DFT its first guess. Five further starting structures for DFT, on one of the sites, had a new bond or two between the vacancy's anions, or one anion moved into the empty site. Those gave no clearly lower form.", "The remaining notes are on the crystal's structure and ground state.", "A U works against bonds between atoms of Mo or W, and favours moments in their place. In this crystal, atoms of Mo or W have moments, and their polyhedra share edges or faces. Not all such neighbours really bond. But if these do, their moments, their couplings and the gap may be false, and a form with shorter bonds may be more stable. An oxide may also seem much more stable than it is: of 36 with such moments, the U lowered the energy above the hull in 28, and by over 100 meV per atom in 11."]}, "run_times": {"this_property": ["The learned potential PET-OMat, relaxations of a supercell with a vacancy (135 atoms, 2 defect positions): 8.4 min on 16 vCPUs (AMD EPYC).", "r²SCAN+U relaxation in a fixed cell, 21 runs (3 k-points, spin-polarised): from 4.3 min (135 atoms, 9 steps) to 25 min (135 atoms, 57 steps) on 16 vCPUs (AMD EPYC), summing to 5.5 h.", "r²SCAN+U single point, 7 runs (spin-polarised): from 36 s (68 atoms, 6 k-points) to 4.2 min (136 atoms, 8 k-points) on 16 vCPUs (AMD EPYC), summing to 17 min.", "r²SCAN+U relaxation in a fixed cell, unconverged (135 atoms, 3 k-points, spin-polarised, 63 steps): 32 min on 16 vCPUs (AMD EPYC).", "r²SCAN+U relaxation in a fixed cell (135 atoms, 3 k-points, spin-polarised, 32 steps): 3.2 h on 16 vCPUs (AMD EPYC).", "Together these used 154 vCPU-hours.", "Its runs, timed or not, include those on the perfect crystal, but not any shared ones behind its element's energy."]}}